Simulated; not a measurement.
{"formula": "LaNbO4", "space_group": "C2/c", "property": "the electronic and static permittivities, Born charges and optical vibrations at Γ", "method": {"name": "the dielectric response, starting from the crystal as relaxed in r²SCAN+D3", "program": "our DFT code", "run_in": "r²SCAN+D3", "as_run": ["Our DFT code calculated the response to a field and the vibrations at Γ by perturbation theory in r²SCAN+D3, for the relaxed crystal."], "by_quantity": ["birefringence: r²SCAN+D3, of the electrons alone, at long wavelengths; in size", "refractive index: r²SCAN+D3, of the electrons alone, at long wavelengths"], "in_general": "Perturbation theory gives the electronic permittivity and, except in most magnets, the Born charges. Where it can't take the ground state's functional, another stands in. Harmonic vibrations give the ions' part. Against measurements, r²SCAN's electronic permittivity was typically 5% off (HSE06's 2%), at worst 31% high or 66% low, and the top frequency 3%. Across 120 crystals, r²SCAN's static permittivity was typically 4% off below 20, and 21% above. Our DFT code gives the electrons' response and force constants. A repeat uses VASP. Our own scripts take slopes where runs give only forces or Berry phases, impose symmetry and sum rules, find the modes, and apply Gonze and Lee's formulas."}, "notes": ["Our DFT code calculated the response to a field and the vibrations at Γ by perturbation theory in r²SCAN+D3, for the relaxed crystal."], "structure": {"cell": {"a": 7.338, "b": 11.49, "c": 5.202, "beta": 130.95}, "sites": [["La", "4e", 0, 0.1295, 0.25], ["Nb", "4e", 0, 0.6042, 0.25], ["O", "8f", 0.1497, 0.2949, 0.6614], ["O", "8f", 0.2365, 0.4673, 0.1846]], "relaxed_in": "r²SCAN+D3", "starting_structure": "a measured one from the Crystallography Open Database"}, "values": {"electronic_permittivity": 4.46, "static_permittivity": 23.5, "refractive_index": 2.112, "birefringence": 0.099, "lowest_optical_vibration_at_Γ_in_cm⁻¹": 103, "highest_vibration_at_Γ_without_the_longitudinal_shift_in_cm⁻¹": 804, "highest_vibration_at_Γ_with_the_longitudinal_shift_in_cm⁻¹": 829}, "notes_on_the_results": {"notes": ["Electronic permittivity ε∞, with the ions held: 4.28 along b, and from 4.39 to 4.70 in the plane of a and c, with a mean of 4.46. Well below the gap and above the vibrations, the mean gives a refractive index of 2.112, and the birefringence is 0.099.", "Born charges in e, as means over directions: La +4.58, Nb +5.39 (principal values +4.73, +5.12 and +6.32), O1 −2.48 (principal values −4.28, −1.98 and −1.18), O2 −2.51 (principal values −3.89, −1.87 and −1.76).", "Static permittivity, with the ions free and the cell held: 13.9 along b, and from 15.6 to 40.9 in the plane of a and c, with a mean of 23.5. Of the 19.0 that the ions add to the mean, 9.80 comes from the vibration at 103 cm⁻¹ (kinetic energy 85% O) and 1.56 from that at 162 cm⁻¹ (81% O and 18% La). The polar vibrations' mean frequency, weighted by what each adds and taken over inverse squares, is 131 cm⁻¹.", "Optical vibrations at Γ, without the longitudinal shift, run from 103 to 804 cm⁻¹, and number 33. The lowest one's kinetic energy is 85% O, and the highest one's 96% O. With the field that a long polar wave brings, the highest frequency in any direction is 829 cm⁻¹, and that vibration's kinetic energy is 81% O and 18% Nb."]}, "run_times": {"this_calculation": ["Our DFT code, r²SCAN+D3 DFPT Γ-point phonons, permittivity and Born charges with their ground state (12 atoms, 60 k-points, 60-point k-mesh for the density and further k-points of its own for the field's response): 21 s on 16 vCPUs (Intel Xeon).", "Our DFT code, r²SCAN+D3 DFPT Γ-point phonons with their ground state (12 atoms, 224 k-points): 34 s on 16 vCPUs (AMD EPYC).", "Together these used 15 vCPU-minutes."]}}